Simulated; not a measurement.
{"formula": "Nb11Co4Ir9", "space_group": "Cmmm", "property": "a calculation that gave no result", "of": {"calculation": "a calculation of field gradients", "settings": {"element": "Ir", "spin_orbit": false}}, "method": {"name": "a calculation of field gradients, for the crystal as relaxed in r²SCAN", "program": "dft"}, "notes": ["The remaining notes are on the crystal's structure and ground state.", "r²SCAN puts the magnetic metals Cr, Fe and Co too low in energy beside many of their compounds, so one that has been made can seem unstable, most of all where that element is among its competing phases.", "r²SCAN can give a metal moments that are too large, or that the real one lacks, and can choose the wrong order."], "structure": {"cell": {"a": 12.14, "b": 20.104, "c": 2.979}, "sites": [["Nb", "2a", 0, 0, 0], ["Nb", "4g", 0.2954, 0, 0], ["Nb", "4i", 0, 0.1727, 0], ["Nb", "4i", 0, 0.3732, 0], ["Nb", "8p", 0.2215, 0.1721, 0], ["Co", "8q", 0.1566, 0.4041, 0.5], ["Ir", "2c", 0.5, 0, 0.5], ["Ir", "8q", 0.1155, 0.2719, 0.5], ["Ir", "8q", 0.129, 0.0741, 0.5]], "relaxed_in": "r²SCAN", "starting_structure": "a calculated one from the Alexandria database"}, "ground_state": {"method": "r²SCAN", "program": "dft", "energy_above_hull_meV_per_atom": 25, "magnetic_order": "antiferromagnetic"}, "notes_on_the_results": {"notes": ["The electrons settled in another state when they were calculated again."]}, "run_times": {"this_calculation": ["r²SCAN single point with electric field gradients, 4 runs (48 atoms, spin-polarised, 800 eV cutoff): from 11 min (84 k-points) to 24 min (144 k-points) on 32 vCPUs (Intel Xeon), summing to 71 min."]}}